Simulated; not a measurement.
{"material": "Ag₃Sb", "family": "compounds of solder joints and wire bonds", "design": {"compound": "Ag3Sb", "pad": "Ag", "solder": "Sb"}, "formula": "Ag3Sb", "started_from": "a measured structure of the plain compound (Zeitschrift für Metallkunde 50, 442, 1959; Crystallography Open Database 1510041)", "space_group_of_that_start": "Pmmn", "method": "r²SCAN, at 0 K, with the cell and atoms relaxed and without spin–orbit coupling", "check_against_measurements": {"summary": "For plain compounds the change of volume passed its check against diffraction, where differences between two missed by 1.6 percentage points (root mean square, 106 crystals), or 2.1 for those of Fe and Co (19). Differences in the heat missed calorimetry's by 11 kJ for each mole of atoms on 44 crystals, and by 9 on 8 of Fe and Co. Young's modulus was compared with measurements on 15, one of them calculated in another structure, while Fe₃Al, tried later, gave no value. The energy above rivals is unchecked.", "properties": {"change of volume": {"bar": "met", "least_change_taken_as_resolved": "2.2 percentage points"}, "heat of reaction": {"bar": "missed, with an error in a change of 11 kJ for each mole of atoms, against a bar of 8 and 27 for predicting no change", "least_change_taken_as_resolved": "11.1 kJ/mol of atoms"}, "Young's modulus": {"bar": "missed, with an error in a ratio of a factor of 1.33, against a bar of 1.22 and 1.58 for predicting no change", "least_change_taken_as_resolved": "34%"}}}, "warnings": "The compound is in the lowest of the ordered structures that were tried, which isn't always the one that is known, and it may form only when hot or under pressure. Most measured compounds of Cu, Ni, Fe and Co give out more heat than is calculated, so a positive heat needn't mean that one doesn't form. The rivals are the elements and a list of binary compounds, calculated in the same way, with no solid solutions or ternary compounds. Phonons aren't tested.", "volume_change_on_forming_from_the_solid_elements_percent": -6.73, "heat_of_formation_kJ_per_mole_of_atoms": 4.23, "energy_above_its_rivals_kJ_per_mole_of_atoms": 4.23, "rivals_lowest_mixture_by_shares_of_the_atoms": {"Ag": 0.75, "Sb": 0.25}, "largest_move_of_an_atom_on_relaxing_angstrom": 0.07, "largest_strain_of_the_cells_shape_percent": 0.7, "passes_the_test_of_stability": true, "test_of_stability": "On relaxing, no atom moves by over 0.6 Å and the cell's shape strains by at most 12%. The crystal also lies at most 5 kJ for each mole of atoms above its rivals, or, if the compound without additives already lies above its own rivals, at most 5 kJ more than that.", "volume_cubic_angstrom_per_atom": 19.461, "density_g_per_cm3": 9.5, "structure_before_relaxing": {"cell_angstrom": [[4.85, 0.0, 0.0], [0.0, 5.99, 0.0], [0.0, 0.0, 5.24]], "symbols": ["Ag", "Ag", "Ag", "Ag", "Ag", "Ag", "Sb", "Sb"], "fractional_positions": [[0.0, 0.0, 0.167], [0.5, 0.5, 0.833], [0.0, 0.75, 0.667], [0.5, 0.75, 0.333], [0.0, 0.25, 0.667], [0.5, 0.25, 0.333], [0.0, 0.5, 0.167], [0.5, 0.0, 0.833]]}, "structure_after_relaxing": {"cell_angstrom": [[4.8761, 0.0, 0.0], [0.0, 6.0086, 0.0], [0.0, 0.0, 5.314]], "symbols": ["Ag", "Ag", "Ag", "Ag", "Ag", "Ag", "Sb", "Sb"], "fractional_positions": [[0.0, 0.0, 0.17238], [0.5, 0.5, 0.82762], [0.0, 0.75197, 0.65353], [0.5, 0.74803, 0.34647], [0.0, 0.24803, 0.65353], [0.5, 0.25197, 0.34647], [0.0, 0.5, 0.17094], [0.5, 0.0, 0.82906]]}, "hill_moduli_GPa": {"young": 53.7, "bulk": 83.6, "shear": 19.3}, "elastic_constants_in_the_relaxed_structures_axes_GPa": [[112.2, 71.7, 74.9, 0.0, 0.0, 0.0], [71.7, 114.2, 66.7, 0.0, 0.0, 0.0], [74.9, 66.7, 101.5, 0.0, 0.0, 0.0], [0.0, 0.0, 0.0, 12.7, 0.0, 0.0], [0.0, 0.0, 0.0, 0.0, 24.8, 0.0], [0.0, 0.0, 0.0, 0.0, 0.0, 24.0]], "elasticity": "Voigt order xx, yy, zz, yz, xz, xy, with engineering shears, from stresses under strains of about 1% with the atoms relaxed. The moduli are Hill's means for random grains.", "run_times": ["r²SCAN relaxation of the cell, 2 runs (8 atoms): 50 to 83 s each on 16 vCPUs (AMD EPYC).", "r²SCAN relaxation in a strained cell, 9 runs (8 atoms): 45 to 247 s each on 16 vCPUs (AMD EPYC, Intel Xeon).", "r²SCAN bands in the DFT code (8 atoms): 19 s on 16 vCPUs (AMD EPYC)."]}